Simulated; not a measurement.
{"formula": "SrBiRhO6", "space_group": "P-31c", "property": "relaxed structure and formation energy", "method": {"name": "r²SCAN", "program": "dft", "known_error": "On oxides and halides in our tests, it missed measured formation enthalpies by 0.07 eV per atom and volumes by 1% on average. Its competing phases and elements may have used any of our builds. Put on one zero, their energies agreed within 0.13 meV per atom in nine of ten, but about one magnetic run in fifty ended in another state."}, "notes": ["A learned potential took the relaxation's first steps, and DFT finished it. No distortion of lower symmetry was looked for, except any that an order of spins or orbitals brings, so the crystal may be unstable against one.", "The values with spin–orbit coupling rest on a further run, with no atom moved and the spins started along c. All the others leave it out. In our tests on four compounds of Pb, formation energies lay 0.12 eV per atom below measured enthalpies on average without the coupling, and 0.03 below with it.", "The hull is built from a list of measured and predicted phases of these elements, in the same method. Most of those were relaxed by a learned potential and then loosely by DFT, which in a few left the potential's cell as it was.", "In our tests the cohesive energies of 22 transition metals missed by 0.4 eV per atom on average, and a compound carries its elements' errors in proportion.", "Without spin–orbit coupling, which lowers free atoms of Tl, Pb, Bi and Po, the cohesive energy is too high.", "The formation energy is relative to fcc Sr (ferromagnetic in r²SCAN, unlike the real metal; the moments lower that metal by about 8 meV per Sr atom), rhombohedral Bi, fcc Rh and O₂ molecules.", "Our list of phases has no other structure of this formula, so none was compared.", "Without a U, r²SCAN can turn an insulating oxide or halide with moments into a metal.", "The magnetic orders were compared without spin–orbit coupling, which is strong on Rh, and can change which is lowest.", "r²SCAN can give a metal moments that are too large, or that the real one lacks, and can choose the wrong order."], "caution": "Some of these results are doubtful; see the notes after them.", "values": {"formation_energy_eV_per_atom": -1.387, "energy_above_hull_meV_per_atom": 79, "cohesive_energy_eV_per_atom": 4.34, "band_gap_eV": 0.0, "states_at_fermi_level_per_eV_per_atom": 0.28, "unenhanced_sommerfeld_coefficient_mJ_per_K2_per_mol_of_atoms": 0.65, "density_g_per_cm3": 6.13, "volume_Å3_per_atom": 14.91, "magnetic_order": "antiferromagnetic", "kind_of_order_is_decided_in_this_method": false, "net_moment_μB_per_formula_unit": 0.0, "formation_energy_with_spin_orbit_eV_per_atom": -1.337, "band_gap_with_spin_orbit_eV": 0.0, "states_at_fermi_level_with_spin_orbit_per_eV_per_atom": 0.28, "dimensions_of_bonding": 3, "is_polar": false, "nearest_neighbours_Å": {"Rh–O": 1.95, "Bi–O": 2.13, "Sr–O": 2.53}, "neighbours": {"Sr": "6 O at 2.53 Å [SrO₆ octahedron, angles 86 to 94°]", "Bi": "6 O at 2.13 Å [BiO₆ octahedron, angles 76 to 95°]", "Rh": "6 O at 1.95 Å [RhO₆ octahedron, angles 85 to 94°]", "O": "1 Rh at 1.95 Å, 1 Bi at 2.13 Å (Rh–O–Bi 100°) and 1 Sr at 2.53 Å"}, "shortest_distances_of_other_pairs_Å": {"Bi–Rh": 3.12}, "lowest_mixture_of_other_formulas": [{"formula": "Sr2Bi2O7", "space_group": "Imma", "share_of_atoms": 0.611, "formation_energy_eV_per_atom": -1.875, "structure_is_by_analogy": true}, {"formula": "RhO2", "space_group": "P4_2/mnm", "share_of_atoms": 0.333, "formation_energy_eV_per_atom": -0.956, "structure_is_from": "the Materials Project"}, {"formula": "O2", "space_group": "C2/m", "share_of_atoms": 0.056, "formation_energy_eV_per_atom": -0.028, "structure_is_from": "the Materials Project"}], "energy_above_that_mixture_meV_per_atom": 79}, "structure": {"cell": {"a": 5.396, "c": 10.642}, "sites": [["Sr", "2b", 0, 0, 0], ["Bi", "2c", "1/3", "2/3", 0.25], ["Rh", "2d", "2/3", "1/3", 0.25], ["O", "12i", 0.0254, 0.3832, 0.6458]], "relaxed_in": "r²SCAN", "before_relaxation": {"source": "a calculated one from the Alexandria database", "space_group": "P-31c", "cell": {"a": 5.489, "c": 10.743}, "sites": [["Sr", "2b", 0, 0, 0], ["Bi", "2c", "1/3", "2/3", 0.25], ["Rh", "2d", "2/3", "1/3", 0.25], ["O", "12i", 0.0269, 0.3823, 0.6451]]}}, "notes_on_the_results": {"notes": ["The states at the Fermi level are averaged over about 0.1 eV. Its bands overlap so little that this average may be what gives it most of them, so they and the Sommerfeld coefficient are only rough.", "Through its 6 O, Sr shares corners with 6 Bi and 6 Rh. Through its 6 O, Bi shares edges with 3 Rh, and corners with 6 Sr. Through its 6 O, Rh shares edges with 3 Bi, and corners with 6 Sr.", "The magnetic order is undecided, since the lowest states are too close to rank with confidence.", "The starting structure's symmetry leaves electrons in a partly filled degenerate level, so strains that split it were tried too, and led to this state.", "A distortion to a lower symmetry strains the crystal by up to 0.2%, which is averaged out in the structure that is given.", "It has no gap, as the valence and conduction bands overlap, by at least 0.13 eV.", "With spin–orbit coupling it has no gap, as the valence and conduction bands overlap by at least 0.11 eV. Without it there is none, as they overlap by at least 0.13 eV. The two overlaps come from different k-points, so a change in them needn't all be the coupling's."]}, "run_times": {"relaxation_and_ground_state": ["The learned potential PET-MAD, first guess at the structure, which DFT may not use (18 atoms): 11 s on 4 vCPUs (AMD EPYC).", "r²SCAN single point, 3 runs (18 atoms): from 13 s (75 k-points, spin-polarised, light settings) to 18 s (48 k-points, spin-polarised) on 4 vCPUs (AMD EPYC), summing to 48 s.", "r²SCAN single point, 20 runs (spin-polarised): from 7 s (18 atoms, 75 k-points, light settings) to 65 s (18 atoms, 384 k-points) on 16 vCPUs (AMD EPYC), summing to 9.0 min.", "r²SCAN relaxation, 4 runs (spin-polarised): from 22 s (18 atoms, 196 k-points, 6 steps) to 70 s (36 atoms, 72 k-points, 8 steps) on 16 vCPUs (AMD EPYC), summing to 3.1 min.", "r²SCAN single point with band energies, 2 runs (18 atoms, 384 k-points, spin-polarised): 62 s (bands at 22 k-points) and 73 s (bands at 222 k-points) on 16 vCPUs (AMD EPYC).", "r²SCAN single point with density of states (18 atoms, 75 k-points, 600-point k-mesh for the density of states, spin-polarised): 49 s on 16 vCPUs (AMD EPYC).", "r²SCAN+SOC single point with density of states (18 atoms, 75 k-points, 600-point k-mesh for the density of states): 11 min on 16 vCPUs (AMD EPYC).", "r²SCAN+SOC single point with band energies (18 atoms, 75 k-points, bands at 14 k-points): 2.9 min on 16 vCPUs (AMD EPYC).", "Together these used 7.9 vCPU-hours."]}}